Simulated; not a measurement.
{"formula": "CrAsO4", "space_group": "Cmmm", "property": "band gap", "method": {"name": "HSE06, without phonons or spin–orbit coupling", "program": "dft", "known_error": "In our tests on 44 magnetic insulators of 3d metals, HSE06 missed the measured gap, mostly an edge of absorption, by 0.7 eV on average, and was usually too wide."}, "notes": ["Whether the gap is direct is judged in the zone of the magnetic cell, which is twice as large as the crystal's primitive cell and folds its bands.", "Excitations within a partly filled d shell can absorb light far below this gap.", "The remaining notes are on the crystal's structure and ground state.", "r²SCAN+U can choose the wrong magnetic order, or give one to a crystal that really has none."], "values": {"band_gap_eV": 3.08, "gap_type": "indirect", "least_direct_gap_eV": 3.3, "sizes_of_the_largest_moments_within_atomic_spheres_μB": {"Cr": 2.39}}, "structure": {"cell": {"a": 6.166, "b": 6.41, "c": 2.89}, "sites": [["Cr", "2a", 0, 0, 0], ["As", "2c", 0.5, 0, 0.5], ["O", "4h", 0.21, 0, 0.5], ["O", "4i", 0, 0.3134, 0]], "relaxed_in": "r²SCAN+U (U = 1 eV on Cr)", "starting_structure": "a calculated one from the Alexandria database"}, "ground_state": {"method": "r²SCAN+U", "program": "dft", "energy_above_hull_meV_per_atom": 22, "band_gap_eV": 1.69, "magnetic_order": "antiferromagnetic"}, "notes_on_the_results": {"notes": ["The remaining notes are on the crystal's structure and ground state.", "The crystal lies 22 meV per atom above another structure of this formula, one from our own calculations in space group Pbcn."]}, "run_times": {"this_property": ["HSE06 single point (12 atoms, 64 k-points, spin-polarised): 14 s on 16 vCPUs (AMD EPYC)."]}}